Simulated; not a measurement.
{"formula": "SiC", "space_group": "P6_3mc", "property": "spin–orbit splittings at the band edges", "method": {"name": "r²SCAN with spin–orbit coupling", "program": "dft", "known_error": "In our tests on 11 semiconductors with no atom heavier than tellurium, r²SCAN's split-off energies were typically 5% under the measured ones (in Carrier and Wei, arXiv:cond-mat/0403409), while its gaps are usually too narrow, and its spin splittings have had only one test against measurement (Sakano et al., arXiv:1205.3005)."}, "notes": ["The bands, and so the gap, were made self-consistent with spin–orbit coupling, with no atom moved.", "Coordinates of k are in the reciprocal axes of the conventional cell.", "The remaining notes are on the crystal's structure and ground state.", "The gap in r²SCAN is typically 20 to 30% too narrow, by our tests."], "caution": "The crystal's structure or ground state is in some doubt; see the notes after the results.", "values": {"r²SCAN_gap_without_the_coupling_eV": 2.39, "r²SCAN_gap_with_the_coupling_eV": 2.38, "valence_top_at": "Γ", "conduction_bottom_at": "near k = (0.5, 0, 0.16)", "valence_spin_splitting_meV": 0, "valence_spin_splitting_coefficient_α_eV_Å": "under 0.05", "conduction_spin_splitting_meV": 0}, "measured": ["The measured band gap is 3.02 eV, an indirect gap, less the exciton's binding energy, at 4.2 K, by photoluminescence, taken here to be of the form with space group P6_3mc (quoted by Ayalew, 2004).", "A measured gap includes the effects of vibrations and of spin–orbit coupling, which usually narrow it, and an optical one is lower again by the exciton's binding. Where the gap is indirect, a value that isn't said to be direct or indirect may be the lowest direct gap.", "Measured: band gap 2.86 eV (6H, 298 K, indirect).", "Measured: band gap 2.86 eV (6H, 300 K).", "Measured: band gap 3.02 eV (6-layer polytype, optical)."], "structure": {"cell": {"a": 3.079, "c": 15.106}, "sites": [["Si", "2a", 0, 0, 0], ["Si", "2b", "1/3", "2/3", 0.1668], ["Si", "2b", "1/3", "2/3", 0.8333], ["C", "2a", 0, 0, 0.3746], ["C", "2b", "1/3", "2/3", 0.0418], ["C", "2b", "1/3", "2/3", 0.7083]], "relaxed_in": "r²SCAN", "starting_structure": "a measured one from the Crystallography Open Database"}, "ground_state": {"method": "r²SCAN", "program": "dft", "energy_above_hull_meV_per_atom": 0, "magnetic_order": "none"}, "notes_on_the_results": {"notes": ["Without the coupling, neither edge is a threefold level that lies clear of the other bands, so no split-off energy is given.", "Spins at the valence edge: the band's two branches lie within 1 meV of each other. Near Γ they have no splitting that is linear in k, or one with a coefficient under 0.05 eV Å.", "Spins at the conduction edge: the band's two branches lie within 1 meV of each other. The edge lies 0.067 Å⁻¹ from M, where time reversal makes them meet, and 1.6 meV lower than the band there. That is more than the splitting, so the edge has been moved by something else, and no Rashba coefficient describes it.", "The remaining notes are on the crystal's structure and ground state.", "One structure of this formula that might lie lower, SiC (a second form in space group R3m, with 98 atoms in its primitive cell), went uncalculated, so the energy above the hull may be too low."]}, "run_times": {"this_property": ["r²SCAN+SOC single point with band energies (12 atoms, 128 k-points, with a search for the band edges): 42 s on 16 vCPUs (AMD EPYC)."]}}